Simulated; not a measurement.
{"formula": "CdS", "space_group": "F-43m", "property": "a dopant's or impurity's charge states, levels and formation energy", "of": {"defect": "Ca on Cd's site"}, "series": ["Guests on Cd's site in CdS (F-43m)", "Ca on Cd's site in different crystals"], "results": {"r²SCAN": {"method": {"name": "r²SCAN supercell at one k-point, searched from several starting structures in PBEsol, corrected for its size, and set against HSE06's band edges, with the energies of the states that are stable or nearly so from a larger supercell of 128 atoms", "program": "VASP 6.6.1 for the supercells and the alignment of the band edges, and our DFT code for the host's permittivities, gap in HSE06 and competing phases, with our own scripts for the search, the relaxations and the size correction", "known_error": "As it's run here, against 16 measured levels of s and p elements on a site (12 in Si or Ge), this method was 0.09 eV off on average, or 7% of the gap (34% at worst), where guessing mid-gap is 31% off. That passed our mark. It gave no value for 2 more. The tests of the method as it's run here weren't blind: the calculation, and our rules for which values count, were refined after results on those cases had been seen, though nothing was fitted to them. Formation energies were checked only for 8 interstitial 3d metals in Si, and were 0.43 eV (16%) from measured ones on average, and mostly too low.", "formation_energies": "They are VASP's, all lowered by 0.01 eV, which is our DFT code's difference from it on single points at a charge of 0, each with its own elements. That is because VASP's PAW files here are lighter."}, "values": {"host_band_gap_in_HSE06_eV": 2.11, "stable_charges": [0], "transition_levels": [], "formation_energy_with_fermi_level_at_valence_band_top_eV": {"+2": 1.34, "0": 0.78}, "formation_energy_with_fermi_level_in_mid_gap_eV": 0.78, "growth_for_these_energies": {"favours_the_defect": "most", "chemical_potentials_from_elements_at_0_K_eV": {"Ca": -3.28, "Cd": 0.0}, "in_equilibrium_with": ["solid CaS from the Materials Project"]}}, "bader_charges": {"method": "Bader's partition of r²SCAN's density in our DFT code, on VASP's structures and spins, in units of e. They are usually much smaller than formal charges.", "by_the_cell's_charge": {"0": {"guest": 1.51, "atom_that_it_replaces": 0.94, "nearest_neighbours": [{"element": "S", "count": 4, "mean_charge": -1.07, "in_the_perfect_crystal": -0.94}]}}}, "second_code": {"method": "Our DFT code repeated the stable states in r²SCAN as single points on VASP's structures and spins, with its own PAW files and its own energies of the elements. It then searched each for a lower electronic state, with the spin free and the atoms held. The structures, the band edges, any change in a larger supercell and any hydrogen-like estimate are taken from the first calculation, so those aren't checked.", "formation_energy_from_the_elements_in_mid_gap": {"VASP_eV": -2.49, "dft_eV": -2.5, "difference_as_percent": -0.2}, "search_by_charge": {"0": "It found no state more than 0.05 eV lower."}}}, "HSE06": {"method": {"name": "HSE06 supercell at one k-point, with the atoms relaxed from where r²SCAN left them after a search in PBEsol, and corrected for its size, with r²SCAN's changes of energy in a larger supercell of 128 atoms", "program": "Our DFT code, after the semilocal runs in VASP 6.6.1, with our own scripts for the search, the relaxations and the size correction", "known_error": "As it's run here, against 18 measured levels of s and p elements on a site (13 in Si or Ge), this method was 0.08 eV off on average, or 9% of the gap (36% at worst), and mostly too high, where guessing mid-gap is 32% off. That passed our mark. The tests of the method as it's run here weren't blind: the calculation, and our rules for which values count, were refined after results on those cases had been seen, though nothing was fitted to them."}, "values": {"host_band_gap_eV": 2.11, "stable_charges": [0], "transition_levels": []}}, "DD-RSH-CAM": {"method": {"name": "DD-RSH-CAM supercell at one k-point, with the atoms relaxed from where r²SCAN left them after a search in PBEsol, and corrected for its size, with r²SCAN's changes of energy in a larger supercell of 128 atoms", "program": "Our DFT code, after the semilocal runs in VASP 6.6.1, with our own scripts for the search, the relaxations and the size correction", "known_error": "As it's run here, against 16 measured levels of s and p elements on a site (13 in Si or Ge), this method was 0.10 eV off on average, or 10% of the gap (42% at worst), and mostly too high, where guessing mid-gap is 31% off. That passed our mark. It gave no value for 2 more. The tests of the method as it's run here weren't blind: the calculation, and our rules for which values count, were refined after results on those cases had been seen, though nothing was fitted to them."}, "values": {"host_band_gap_eV": 2.68, "stable_charges": [2, 0], "further_charges_may_be_stable": true, "transition_levels": [{"charges": "+2/0", "above_valence_band_eV": 0.13, "below_conduction_band_eV": 2.55}]}}}, "agreement": "The functionals r²SCAN, HSE06 and DD-RSH-CAM disagree on whether this defect can turn positive (a donor level): in r²SCAN and HSE06 it is stable at a charge of 0; in DD-RSH-CAM at +2 and 0. A level counts here however deep it is, and needn't dope the crystal. Further charges may be stable in DD-RSH-CAM. No level has a value in two of them. These results aren't independent: the hybrids start from r²SCAN's structures and spins, or from each other's, and try no other charge, and r²SCAN takes HSE06's band edges.", "formation_energy_from_the_elements_in_mid_gap": {"about": "The guest comes from its element at 0 K, and any atom that it replaces returns to its own, so no compound limits their chemical potentials. The Fermi level is in the middle of HSE06's gap, and each method has its own lowest charge there. The elements have r²SCAN's structures and magnetic orders in each method, but for weak moments and moves worth under 0.05 eV, and any change that r²SCAN found in a larger supercell is added in each. Unless it's noted otherwise, the r²SCAN and rev-vdW-DF2 values are VASP's, shifted by our DFT code's difference from it on single points in r²SCAN. The HSE06 value comes from the same code and supercells as its levels, with no dispersion forces. The rev-vdW-DF2 value comes from single points in VASP on r²SCAN's structures and spins, at each charge within 0.5 eV of the lowest in r²SCAN. HSE06's and rev-vdW-DF2's formation energies haven't been checked against measurements.", "r²SCAN": {"program": "VASP, shifted towards our DFT code", "charge": 0, "energy_eV": -2.5}, "HSE06": {"program": "our DFT code", "charge": 0, "energy_eV": -2.39, "by_charge_with_fermi_level_at_valence_band_top_eV": {"0": -2.39}}, "rev-vdW-DF2": {"program": "VASP, shifted towards our DFT code", "charge": 0, "energy_eV": -2.48}, "agreement": {"on_the_sign": "they agree", "spread_eV": 0.11, "spread_as_percent_of_the_mean_size": 4}}, "explaining_quantities": {"about": "These are for the first supercell, and the charges that came out stable, except those whose energy is only an estimate. Each functional relaxes from the last one's structure, and stops once it's predicted to gain under 8 meV more (16 in r²SCAN, after its first step), so distances may be a few hundredths of an Å off its own minimum, or still the last one's. One k-point can split bonds that should be equal, by as much as 6% for a soft centre in a narrow gap, and so a splitting of that size doesn't show a real distortion. A guest's move off its site may be false too. Orbitals are Kohn–Sham ones at the supercell's one k-point, which misses the band edges, and count from that functional's own valence-band top with no correction for the cell's charge, so they aren't transition levels. The nearest atoms needn't all be bonded.", "host_band_edges_on_r²SCAN's_structure_with_the_mean_potentials_aligned": {"r²SCAN": {"valence_band_top_eV": 0.0, "conduction_band_bottom_eV": 1.53}, "HSE06": {"valence_band_top_eV": -0.39, "conduction_band_bottom_eV": 1.72}}, "host_static_permittivity_in_r²SCAN_principal_values": [9.1, 9.1, 9.1], "r²SCAN": {"moments_and_shares": "within VASP's atomic spheres", "nearest_atoms_of_the_replaced_atom_Å": {"S": [2.54, 2.54, 2.55, 2.55]}, "by_charge": {"0": {"no_atom_moved_in_this_functional": true, "nearest_atoms_Å": {"S": [2.66, 2.66, 2.67, 2.67]}, "guest_off_its_site_Å": 0.09, "largest_move_of_a_host_atom_Å": 0.16, "the_cell's_moment_μB": 0, "highest_filled_orbital": {"eV": -0.1, "percent_on_the_guest": 0}, "lowest_empty_orbital": {"eV": 2.45, "percent_on_the_guest": 0}}}}, "HSE06": {"moments_and_shares": "Hirshfeld's and Voronoi's, in our DFT code", "nearest_atoms_of_the_replaced_atom_Å": {"S": [2.54, 2.54, 2.55, 2.55]}, "by_charge": {"0": {"no_atom_moved_in_this_functional": true, "nearest_atoms_Å": {"S": [2.66, 2.66, 2.67, 2.67]}, "guest_off_its_site_Å": 0.09, "largest_move_of_a_host_atom_Å": 0.16, "the_cell's_moment_μB": 0, "highest_filled_orbital": {"eV": -0.12, "percent_on_the_guest": 0}, "lowest_empty_orbital": {"eV": 3.06, "percent_on_the_guest": 1}}}}, "DD-RSH-CAM": {"moments_and_shares": "Hirshfeld's and Voronoi's, in our DFT code", "nearest_atoms_of_the_replaced_atom_Å": {"S": [2.54, 2.54, 2.55, 2.55]}, "by_charge": {"+2": {"nearest_atoms_Å": {"S": [2.6, 2.6, 2.7, 2.72]}, "guest_off_its_site_Å": 0.71, "largest_move_of_a_host_atom_Å": 1.1, "the_cell's_moment_μB": 0, "highest_filled_orbital": {"eV": -0.17, "percent_on_the_guest": 1}, "lowest_empty_orbital": {"eV": 3.14, "percent_on_the_guest": 1}}, "0": {"no_atom_moved_in_this_functional": true, "nearest_atoms_Å": {"S": [2.66, 2.66, 2.67, 2.67]}, "guest_off_its_site_Å": 0.09, "largest_move_of_a_host_atom_Å": 0.16, "the_cell's_moment_μB": 0, "highest_filled_orbital": {"eV": -0.14, "percent_on_the_guest": 0}, "lowest_empty_orbital": {"eV": 3.67, "percent_on_the_guest": 1}}}}}, "structure": {"host": {"relaxed_in": "r²SCAN", "relaxed_by": "our DFT code", "cell": {"a": 5.878}, "sites": [["Cd", "4a", 0, 0, 0], ["S", "4c", 0.25, 0.25, 0.25]], "starting_structure": "a measured one from the Crystallography Open Database"}, "defect_in_r²SCAN": {"supercell_vectors_Å": [[-8.816, 0.0, 8.816], [0.0, 8.816, 8.816], [-8.816, 8.816, 0.0]], "the_16_nearest_atoms_from_the_guest_by_charge_Å": {"0": [["S", 1.56, -1.48, -1.57], ["S", -1.57, -1.48, 1.55], ["S", 1.51, 1.6, 1.51], ["S", -1.53, 1.58, -1.52], ["Cd", -0.02, -2.89, 2.97], ["Cd", 2.97, -2.89, -0.02], ["Cd", 0.0, -2.88, -2.99], ["Cd", -2.99, -2.88, 0.0], ["Cd", 2.94, 0.08, 2.94], ["Cd", -2.97, 0.08, -2.97], ["Cd", -2.98, 0.08, 2.96], ["Cd", 2.96, 0.08, -2.98], ["Cd", -0.01, 3.03, 2.94], ["Cd", 2.94, 3.03, -0.01], ["Cd", -2.95, 3.02, -0.01], ["Cd", -0.01, 3.02, -2.95]]}}}, "notes": {"on all the methods": ["Charges from +2 to −2 were calculated, in a supercell of 54 atoms whose images lie 12.5 Å apart. There, at one mean-value k-point, away from Γ, VASP relaxed 22 defect structures with PBEsol, and then, with r²SCAN, the best at each charge that the defect held. A relaxation stops, often at its first step in the second functional, once it is predicted to gain under 4 meV more in the first or 8 meV in the second (16 after its first step), and that gain is counted. One that runs out of steps may have up to 50 meV left. The size correction (after Kumagai and Oba) uses a static permittivity of 9.1. Of the structures in PBEsol, 4 began from random distortions, at a charge of 0. Where PBEsol left other forms near the best there, the lowest few were relaxed in r²SCAN too. Last, one in PBEsol began from the best structure of a nearby charge. That stage found no clearly lower state that is counted.", "An electron that might trap itself beside it wasn't sought.", "Only the nearest neighbours are listed, so longer bonds may be left out.", "Every value leaves out spin–orbit coupling, which in r²SCAN narrows the host's gap by 0.02 eV (1%).", "The host was relaxed with its symmetry kept. On a coarser k-mesh that both codes took, VASP's gap with the supercell's PAW files differs from our DFT code's in HSE06 by −0.006 eV (−0.3%), and in DD-RSH-CAM by +0.008 eV (+0.3%).", "DD-RSH-CAM's share of exact exchange comes from the electronic permittivity in r²SCAN, and wasn't made self-consistent. Fitted to the screening in the random-phase approximation on r²SCAN's bands, its inverse range is 1.23 Å⁻¹.", "The search can still miss a lower structure. In 91 settled defects of a random sample, twelve further random starting structures at each charge that they held lowered the least energy at some Fermi level by over 0.1 eV in 11, in r²SCAN's first supercell. The median of those falls was 0.4 eV (17% of the gap), and the largest 1.9 eV. Counting unstable charges too, 27 of 424 states fell by over 0.1 eV. This record's values include no such further random structures.", "To scale any error here, 0.1 eV is 4.7% of this crystal's gap in HSE06. The tests and other runs of ours that the methods' notes cite mostly used earlier builds of the programs."], "on r²SCAN": ["Aligned by the mean electrostatic potential, HSE06's valence-band top lies 0.39 eV below r²SCAN's, and its conduction-band bottom 0.19 eV above r²SCAN's, whose gap is 1.53 eV with the supercell's settings. Unless it is said below, a deep level stays put while those edges move, so its depth changes by that edge's shift.", "With r²SCAN, VASP also relaxed the states that are stable or nearly so in a larger supercell, of 128 atoms whose images lie 16.6 Å apart, and corrected them likewise. That changed their energies by −0.02 eV at 0. The results include those changes, while the structures are the first cell's. Any other charge takes the change of the nearest one that was repeated. Counting from the valence-band top, the first cell alone gave no level in the gap.", "The defect is neutral at every Fermi level, with no level in the gap. No positive state was found to be stable in the gap (though the crossing (+2/0) lies only 0.28 eV inside the valence band).", "At a charge of 0, it has 4 S at 2.67 Å, where Cd had 4 S at 2.55 Å.", "At a charge of +2 it or the atoms near it can rearrange, but the best such structure that was found misses being stable by 0.56 eV where it comes nearest: it has 4 S at 2.62 to 2.72 Å, where Cd had 4 S at 2.55 Å, and lies 0.7 Å off the site, and 2 S atoms have moved 1.1 Å off their sites, and two S have formed a bond of 2.11 Å.", "The chemical potentials rest on energies at 0 K in r²SCAN, by our DFT code, of the elements, the host and any competing phases, each relaxed within its symmetry and searched for lower magnetic states in small cells. Those phases were picked from lists of known and predicted crystals by earlier calculations and learned potentials' estimates, so one may have been missed. Unmeasured cells that seem to be only the host with a little of the guest weren't counted.", "The formation energy depends only on the difference between the two chemical potentials, and other pairs may give the same."], "on HSE06": ["Our DFT code then relaxed the perfect cell and two of the defect's structures in HSE06, on the same lattice. The perfect cell's atoms hardly moved. The valence-band top is the perfect cell's highest level, moved by HSE06's step from its k-point to the true top, and the gap of 2.1 eV is HSE06's by our DFT code.", "At each structure's end our DFT code searched for a lower electronic state, with the net spin free. The atoms were held in that search, so it can miss a state that is lower only once they have moved. For the states that count it found none more than 0.03 eV lower.", "With r²SCAN, VASP also relaxed the states that are stable or nearly so in a larger supercell, of 128 atoms whose images lie 16.6 Å apart, and corrected them likewise. That changed their energies by −0.02 eV at 0. HSE06 wasn't run in that cell, and its energies at those charges are given the same changes. Any other charge takes the change of the nearest one that was repeated.", "The defect is neutral at every Fermi level, with no level found in the gap. No positive state was found to be stable in the gap (though the crossing (+2/0) lies only 0.19 eV inside the valence band). No negative state was found to be stable in the gap.", "Counting from the valence-band top, the study from r²SCAN's energies, in the same gap, has no level in the gap.", "At a charge of 0, it has 4 S at 2.67 Å, where Cd had 4 S at 2.55 Å.", "At a charge of +2 it can rearrange, but the best such structure that was found misses being stable by 0.38 eV where it comes nearest: it has 4 S at 2.61 to 2.73 Å, where Cd had 4 S at 2.55 Å, and lies 0.7 Å off the site, and 2 S atoms have moved 1.1 Å off their sites, and two S have formed a bond of 2.10 Å.", "The defect's own relaxation in HSE06 gained 0.00 eV at +2 and 0.00 eV at 0."], "on DD-RSH-CAM": ["Our DFT code then relaxed the perfect cell and two of the defect's structures in DD-RSH-CAM, on the same lattice. The perfect cell's atoms hardly moved. The valence-band top is the perfect cell's highest level, moved by DD-RSH-CAM's step from its k-point to the true top, and the gap of 2.7 eV is DD-RSH-CAM's by our DFT code. DD-RSH-CAM's share of exact exchange falls from 100% at short range to 18% at long range, which is the inverse of the crystal's electronic permittivity, and is half way between at 0.4 Å.", "At each structure's end our DFT code searched for a lower electronic state, with the net spin free. The atoms were held in that search, so it can miss a state that is lower only once they have moved. For the states that count it found none more than 0.03 eV lower.", "With r²SCAN, VASP also relaxed the states that are stable or nearly so in a larger supercell, of 128 atoms whose images lie 16.6 Å apart, and corrected them likewise. That changed their energies by −0.02 eV at 0. DD-RSH-CAM wasn't run in that cell, and its energies at those charges are given the same changes. Any other charge takes the change of the nearest one that was repeated.", "As the Fermi level rises through the gap, the defect's charge goes from +2 to 0. (+2/0) lies 0.13 eV above the valence-band top and 2.55 eV below the conduction-band bottom. It takes more than one electron at once, and there the charge +1 lies at most 0.13 eV higher (which is what a free hole adds to the charge of 0), so the size of any negative U isn't known. No negative state was found to be stable in the gap.", "Counting from the valence-band top, the study from r²SCAN's energies, in HSE06's gap of 2.1 eV, has no level in the gap.", "At a charge of 0, it has 4 S at 2.67 Å, where Cd had 4 S at 2.55 Å. At a charge of +2, it has 4 S at 2.60 to 2.72 Å, where Cd had 4 S at 2.55 Å, and lies 0.7 Å off the site, and 2 S atoms have moved 1.1 Å off their sites, and two S have formed a bond of 2.09 Å.", "The defect's own relaxation in DD-RSH-CAM gained 0.01 eV at +2 and 0.00 eV at 0.", "That near the valence-band top, and at so high a charge, (+2/0) may not lie in the gap at all, given the error of the correction for the cell's size.", "This Ca has no valence electron left to give once the defect's charge is 0, so at +2 the further holes are on the host's atoms."]}, "run_times": ["HSE06 single point, with a search for lower states, in our DFT code (54 atoms): 143 s on 8 vCPUs (AMD EPYC).", "HSE06 relaxation, with a search for lower states, in our DFT code, 3 runs (54 atoms): 67 to 245 s each on 8 vCPUs (AMD EPYC, Intel Xeon).", "HSE06 band edges of the host in our DFT code (2 atoms): 5 s on 16 vCPUs (AMD EPYC).", "DD-RSH-CAM single point, with a search for lower states, in our DFT code (54 atoms): 201 s on 8 vCPUs (AMD EPYC).", "DD-RSH-CAM relaxation, with a search for lower states, in our DFT code, 3 runs (54 atoms): 152 to 514 s each on 8 vCPUs (AMD EPYC, Intel Xeon).", "DD-RSH-CAM band edges of the host in our DFT code (2 atoms): 7 s on 16 vCPUs (AMD EPYC).", "HSE06 single point of a reference in our DFT code, 2 runs (1 to 2 atoms): 12 to 17 s each on 8 vCPUs (AMD EPYC).", "r²SCAN single point, with a search for lower states, in our DFT code, 2 runs (54 atoms): 37 to 43 s each on 8 vCPUs (AMD EPYC).", "r²SCAN single point of a reference in our DFT code, 2 runs (1 to 2 atoms): 5 s each on 8 vCPUs (AMD EPYC, Intel Xeon)."]}